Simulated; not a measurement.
{"formula": "SrHoSi4N7", "space_group": "P6_3mc", "property": "relaxed structure and formation energy", "method": {"name": "r²SCAN", "program": "our DFT code", "known_error": "On compounds of trivalent lanthanides with 4f in the core in our tests, it missed measured volumes by 1.5% and five formation enthalpies by 0.1 eV per atom on average. Its competing phases and elements may have used any of our builds. Put on one zero, their energies agreed within 0.13 meV per atom in nine of ten, but about one magnetic run in fifty ended in another state."}, "notes": ["A learned potential took the relaxation's first steps, and DFT finished it. No distortion of lower symmetry was looked for, except any that an order of spins or orbitals brings, so the crystal may be unstable against one.", "The hull is built from a list of measured and predicted phases of these elements, in the same method. Most of those were relaxed by a learned potential and then loosely by DFT, which in a few left the potential's cell as it was.", "A label such as Si1 counts that element's sites, in the structure's order.", "Our list of phases has no other structure of this formula, so none was compared.", "Ho is calculated as trivalent, with its 4f electrons held in the core, so their moment and levels are left out. Its PAW file is pslibrary's, regenerated with an added f projector that was set by agreement with VASP.", "Holding 4f in the core leaves false steps in formation energy from one lanthanide to the next. The energy above the hull mostly cancels these steps. A frozen 4f shell overstates the lanthanides' contraction. In our r²SCAN tests against measured cells, insulators' volumes were typically 2% too large with Pr or Nd and 1 to 2% too small with Dy to Tm, against 0.5% too large with Y, La or Lu.", "The gap in r²SCAN is usually too narrow, but the 4f levels that are left out, above all Pr's and Tb's, can really lie inside a wide gap, and make the real one narrower still."], "values": {"formation_energy_eV_per_atom": -1.486, "energy_above_hull_meV_per_atom": 0, "band_gap_eV": 3.48, "gap_is_direct": false, "least_direct_gap_eV": 3.62, "density_g_per_cm3": 5.03, "volume_Å3_per_atom": 11.77, "magnetic_order_without_4f_moments": "none", "dimensions_of_bonding": 3, "is_polar": true, "nearest_neighbours_Å": {"Si–N": 1.7, "Ho–N": 2.29, "Sr–N": 2.93}, "neighbours": {"Sr": "12 N (3 at 2.93, 6 at 3.01 and 3 at 3.08 Å) [SrN₁₂ anticuboctahedron]", "Ho": "6 N (3 at 2.29 and 3 at 2.30 Å) [HoN₆ octahedron]", "Si1": "4 N (3 at 1.70 and 1 at 1.87 Å) [SiN₄ tetrahedron, uneven bonds]", "Si2": "4 N (1 at 1.71, 2 at 1.72 and 1 at 1.96 Å) [SiN₄ tetrahedron, uneven bonds]", "N1": "4 Si (1 at 1.87 and 3 at 1.96 Å)", "N2 and N3": "2 Si at 1.70 to 1.72 Å (114 to 117° apart), 1 Ho at 2.29 to 2.30 Å and 2 Sr at 2.93 to 3.08 Å"}, "shortest_distances_of_other_pairs_Å": {"Si–Si": 2.87, "Ho–Si": 3.46, "Sr–Si": 3.48, "Sr–Ho": 3.62}, "lowest_mixture_of_other_formulas": [{"formula": "Sr2Si5N8", "space_group": "Pmn2_1", "share_of_atoms": 0.577, "formation_energy_eV_per_atom": -1.392, "structure_is_from": "the Materials Project"}, {"formula": "Ho3Si6N11", "space_group": "P4bm", "share_of_atoms": 0.385, "formation_energy_eV_per_atom": -1.547, "structure_is_by_analogy": true}, {"formula": "HoN", "space_group": "Fm-3m", "share_of_atoms": 0.038, "formation_energy_eV_per_atom": -2.043, "structure_is_from": "the Materials Project"}], "energy_above_that_mixture_meV_per_atom": -10}, "structure": {"cell": {"a": 6.006, "c": 9.792}, "sites": [["Sr", "2b", "1/3", "2/3", 0], ["Ho", "2b", "1/3", "2/3", 0.37], ["Si", "2a", 0, 0, 0.4465], ["Si", "6c", 0.1738, 0.8262, 0.6796], ["N", "2a", 0, 0, 0.2557], ["N", "6c", 0.1531, 0.8469, 0.5065], ["N", "6c", 0.4885, 0.5115, 0.7319]], "relaxed_in": "r²SCAN", "before_relaxation": {"source": "a guess, made by putting other elements into another crystal's structure, and relaxing or resizing it with learned potentials", "space_group": "P6_3mc", "cell": {"a": 6.023, "c": 9.816}, "sites": [["Sr", "2b", "1/3", "2/3", 0], ["Ho", "2b", "1/3", "2/3", 0.3683], ["Si", "2a", 0, 0, 0.4455], ["Si", "6c", 0.1739, 0.8261, 0.6781], ["N", "2a", 0, 0, 0.2545], ["N", "6c", 0.1535, 0.8465, 0.5049], ["N", "6c", 0.489, 0.511, 0.7307]]}}, "notes_on_the_results": {"notes": ["Through its 12 N, Sr shares faces with 4 Ho, edges with 12 Si, and corners with 12 Sr. Through its 6 N, Ho shares faces with 4 Sr, and corners with 12 Si. Through its 4 N, each Si shares edges with 3 Sr, and corners with 3 Ho and 6 Si (Si–N–Si 106 to 117°).", "The formation energy is relative to fcc Sr (ferromagnetic in r²SCAN, unlike the real metal; the moments lower that metal by about 8 meV per Sr atom), hcp Ho (taken without spin, though weak 5d moments would lower that metal by about 20 meV per atom in r²SCAN with 4f frozen), diamond Si and N₂ molecules.", "The relaxed crystal is itself among the listed phases, one built by analogy with a form of SrYSi₄N₇.", "No moments survive from a start with parallel spins.", "The band gap is indirect, from M to Γ. The least direct gap lies at Γ."]}, "run_times": {"relaxation_and_ground_state": ["The learned potential PET-OMat, first guess at the structure, which DFT may not use (26 atoms): 8 s on 4 vCPUs (AMD EPYC).", "Our DFT code, r²SCAN single point, 2 runs (26 atoms): 36 s (48 k-points, spin-polarised) and 42 s (144 k-points) on 4 vCPUs (Intel Xeon).", "Our DFT code, r²SCAN relaxation (26 atoms, 48 k-points, 6 steps): 10 s on 16 vCPUs (Intel Xeon).", "Our DFT code, r²SCAN single point with band energies (26 atoms, 48 k-points, bands at 48 k-points): 22 s on 16 vCPUs (Intel Xeon).", "Our DFT code, r²SCAN single point with band energies (26 atoms, 48 k-points, bands at 18 k-points): 38 s on 4 vCPUs (Intel Xeon).", "Together these used 17 vCPU-minutes."]}}